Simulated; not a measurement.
{"formula": "Pb2(C2O4)Cl2", "space_group": "C2/m", "property": "electronic permittivity and Born charges", "method": {"name": "HSE06 perturbation theory, with the ions held, on the structure from r²SCAN", "program": "dft", "known_error": "In our tests of HSE06 on 19 crystals without moments, the electronic permittivity was typically 2% from the measured one, and at worst 35% too low."}, "notes": ["The indices and the reflectance, at normal incidence, hold well below the gap and above the vibrations, and the polarisability is by Clausius and Mossotti's relation. A single permittivity is a mean over directions, and the single index and the reflectance follow from the mean electronic permittivity. The principal indices are listed lowest first, and the birefringence is their spread.", "Tensors have x along a and y in the plane of a and b, and a Born tensor is that of the atom at its site's listed position, with a row for each direction of the field.", "The structure's stability wasn't tested in HSE06.", "The values leave out spin–orbit coupling.", "The remaining notes are on the crystal's structure and ground state.", "The gap in r²SCAN is typically 20 to 30% too narrow, by our tests."], "caution": "Some of these results are doubtful; see the notes after them.", "values": {"electronic_permittivity": 4.06, "refractive_index": 2.01, "principal_refractive_indices": [1.934, 2.014, 2.09], "birefringence": 0.156, "reflectance_below_the_gap": 0.113, "electronic_polarisability_Å3_per_formula_unit": 19.9, "electronic_permittivity_tensor": [[3.87, 0, -0.25], [0, 4.06, 0], [-0.25, 0, 4.24]], "born_charges_e": [{"site": "Pb", "mean": 3.59, "tensor": [[3.63, 0, -0.37], [0, 3.5, 0], [-0.3, 0, 3.64]]}, {"site": "C", "mean": 1.76, "tensor": [[0.86, 0, -0.6], [0, 1.04, 0], [-1.2, 0, 3.38]]}, {"site": "O", "mean": -1.79, "tensor": [[-1.3, -0.1, 0.46], [-0.3, -1.29, -0.21], [0.81, -0.77, -2.77]]}, {"site": "Cl", "mean": -1.77, "tensor": [[-1.89, 0, 0.06], [0, -1.96, 0], [-0.12, 0, -1.48]]}]}, "structure": {"cell": {"a": 5.933, "b": 5.902, "c": 9.474, "beta": 95.64}, "sites": [["Pb", "4i", 0.2332, 0, 0.2758], ["C", "4g", 0, 0.3686, 0], ["O", "8j", 0.057, 0.2708, 0.8914], ["Cl", "4i", 0.2718, 0, 0.6164]], "relaxed_in": "r²SCAN", "starting_structure": "a calculated one from the Materials Project"}, "ground_state": {"method": "r²SCAN", "program": "dft", "energy_above_hull_meV_per_atom": 49, "magnetic_order": "none"}, "notes_on_the_results": {"notes": ["Those differ slightly, which adds to the error of any difference between the runs, and can by itself fail a check.", "The field's first k-mesh was too coarse, so HSE06's response is from a finer one."]}, "run_times": {"this_property": ["HSE06 single point (10 atoms, 16 k-points): 8 s on 16 vCPUs (AMD EPYC).", "HSE06 DFPT permittivity and Born charges with their ground state (10 atoms, 16 k-points): 3.8 min on 16 vCPUs (AMD EPYC).", "HSE06 DFPT permittivity and Born charges with their ground state (10 atoms, 64 k-points, further k-points of its own for the field's response): 79 s on 16 vCPUs (AMD EPYC).", "Together these used 85 vCPU-minutes."]}}